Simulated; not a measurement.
{"formula": "K4P2O7", "space_group": "P6_3/mmc", "property": "surface energy and band edges", "of": {"face": "(1 1 -2 3)", "terminations": ["O (out of PO), with K (out of K3O3) at 0.83 Å, O at 1.09 Å, PO at 1.29 Å, K at 1.49 Å, K2O3 (out of K3O3) at 2.12 Å, O at 2.36 Å, PO at 2.56 Å, K at 2.76 Å, P (out of PO) at 2.95 Å and O at 3.17 Å beneath it as cut", "O (out of PO), with K (out of K3O3) at 0.82 Å, O at 1.09 Å, PO at 1.29 Å, K2O3 (out of K3O3) at 2.12 Å, O at 2.36 Å, PO at 2.56 Å, K at 2.76 Å, P (out of PO) at 2.95 Å and O at 3.16 Å beneath it as cut"]}, "method": {"name": "r²SCAN on a slab", "program": "dft"}, "notes": ["The cut isn't flat, but goes round some atoms.", "The cut breaks 32.1 K–O (2.59 to 3.42 Å) and 3.4 K–P (3.30 Å) bonds per nm², for the two new faces together.", "The slab's two sides differ, so its energy and stress are their means, and any pair of numbers is in the order of the terminations.", "The slab is bare and stoichiometric. A learned potential (PET-OMat) chose its cut.", "The remaining notes are on the crystal's structure and ground state.", "A real form can lie above another if it is made at high pressure or temperature. DFT can also misrank two forms, as r²SCAN puts rutile above anatase, and hcp Co above bcc.", "The gap in r²SCAN is typically 20 to 30% too narrow, by our tests."], "caution": "Some of these results are doubtful; see the notes after them.", "structure": {"cell": {"a": 5.917, "c": 14.882}, "sites": [["K", "2a", 0, 0, 0], ["K", "2b", 0, 0, 0.25], ["K", "4f", "1/3", "2/3", 0.5794], ["P", "4f", "1/3", "2/3", 0.1421], ["O", "2c", "1/3", "2/3", 0.25], ["O", "12k", 0.1909, 0.3818, 0.1136]], "relaxed_in": "r²SCAN", "starting_structure": "a measured one from the Crystallography Open Database", "slab": {"atoms": 182, "thickness_A": 17.8, "surface_cell": {"a": 10.25, "b": 18.07, "gamma": 73.5}}}, "values": {"mean_surface_energy_J_per_m2": null, "ionisation_energy_eV": null, "electron_affinity_eV": null}, "ground_state": {"method": "r²SCAN", "program": "dft", "energy_above_hull_meV_per_atom": 23, "magnetic_order": "none"}, "notes_on_the_results": {"notes": ["As cut, the slab has an electric field inside, from a polar cut or from charge that passes between its sides, and it wasn't relaxed. Another termination of this face needn't have one. Such a field tilts a slab's levels, and makes its energy depend on its thickness. So its figures are unreliable, and none is given as a value.", "The remaining notes are on the crystal's structure and ground state.", "The crystal lies 23 meV per atom above another structure of this formula, one built by analogy with a form of K₃LiP₂O₇, in space group C2."], "on_the_method": {"known_error": "None applies, since it gives no value."}}, "run_times": {"this_property": ["The learned potential PET-OMat, first guess at the structure, which DFT may not use (26 atoms): 8 s on 4 vCPUs (AMD EPYC).", "The learned potential PET-OMat, screening and relaxations of candidate slabs, 6 runs: from 11 s (at most 128 atoms) to 21 min (at most 128 atoms, 9 faces) on 16 vCPUs (AMD EPYC), summing to 55 min.", "r²SCAN relaxation in a fixed cell, 5 runs (cell with vacuum): from 33 s (52 atoms, 6 k-points, 4 steps) to 3.8 min (130 atoms, 2 k-points, 17 steps) on 16 vCPUs (AMD EPYC), summing to 7.0 min.", "r²SCAN single point, 16 runs: from 28 s (52 atoms, 8 k-points, cell with vacuum) to 16 min (182 atoms, 18 k-points, cell with vacuum) on 16 vCPUs (AMD EPYC), summing to 64 min.", "r²SCAN single point, 5 runs: from 21 s (26 atoms, 40 k-points) to 38 s (52 atoms, 3 k-points, cell with vacuum) on 4 vCPUs (AMD EPYC), summing to 2.5 min.", "r²SCAN single point with band energies, 2 runs (78 atoms, 8 k-points, bands at 18 k-points, cell with vacuum): 60 s to 1.8 min each on 16 vCPUs (AMD EPYC).", "r²SCAN single point with band energies (26 atoms, 32 k-points, bands at 1 k-point): 16 s on 4 vCPUs (AMD EPYC).", "HSE06 single point, 3 runs: from 15 s (26 atoms, 32 k-points) to 73 s (52 atoms, 3 k-points, cell with vacuum) on 16 vCPUs (AMD EPYC), summing to 2.3 min.", "Together these used 35 vCPU-hours.", "These runs were for 6 cuts of its faces together."]}}